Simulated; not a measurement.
{"formula": "DyPdGa2", "space_group": "Cmcm", "property": "relaxed structure and formation energy", "method": {"name": "r²SCAN", "program": "our DFT code", "known_error": "On compounds of trivalent lanthanides with 4f in the core in our tests, it missed measured volumes by 1.5% and five formation enthalpies by 0.1 eV per atom on average. Its competing phases and elements may have used one too. Put on one zero, their energies agreed within 0.13 meV per atom in nine of ten, but about one magnetic run in fifty ended in another state."}, "notes": ["A learned potential took the relaxation's first steps, and DFT finished it. No distortion of lower symmetry was looked for, except any that an order of spins or orbitals brings, so the crystal may be unstable against one.", "The hull is built from a list of measured and predicted phases of these elements, in the same method. Most of those were relaxed by a learned potential and then loosely by DFT, which in a few left the potential's cell as it was.", "The states at the Fermi level are averaged over about 0.1 eV.", "Our list of phases has no other structure of this formula, so none was compared.", "Dy is calculated as trivalent, with its 4f electrons held in the core, so their moment and levels are left out. Its PAW file is pslibrary's, regenerated with an added f projector that was set by agreement with VASP.", "Holding 4f in the core leaves false steps in formation energy from one lanthanide to the next. The energy above the hull mostly cancels these steps. A frozen 4f shell overstates the lanthanides' contraction. In our r²SCAN tests against measured cells, insulators' volumes were typically 2% too large with Pr or Nd and 1 to 2% too small with Dy to Tm, against 0.5% too large with Y, La or Lu."], "values": {"formation_energy_eV_per_atom": -0.866, "energy_above_hull_meV_per_atom": 0, "band_gap_eV": 0.0, "states_at_fermi_level_per_eV_per_atom": 0.38, "unenhanced_sommerfeld_coefficient_mJ_per_K2_per_mol_of_atoms": 0.9, "density_g_per_cm3": 9.32, "volume_Å3_per_atom": 18.19, "magnetic_order_without_4f_moments": "none", "dimensions_of_bonding": 3, "is_polar": false, "nearest_neighbours_Å": {"Ga–Ga": 2.57, "Pd–Ga": 2.65, "Dy–Pd": 2.92}, "neighbours": {"Dy": "3 Pd (1 at 2.92 and 2 at 3.05 Å) and 10 Ga (4 at 3.00, 2 at 3.13 and 4 at 3.35 Å)", "Pd": "6 Ga at 2.65 Å and 3 Dy (1 at 2.92 and 2 at 3.05 Å)", "Ga": "2 Ga at 2.57 and 2.65 Å, 3 Pd at 2.65 Å and 5 Dy (2 at 3.00, 1 at 3.13 and 2 at 3.35 Å)"}, "shortest_distances_of_other_pairs_Å": {"Dy–Dy": 3.74}, "lowest_mixture_of_other_formulas": [{"formula": "Dy2Pd3Ga5", "space_group": "Ibam", "share_of_atoms": 0.625, "formation_energy_eV_per_atom": -0.821, "structure_is_from": "Alexandria"}, {"formula": "Dy3Pd2Ga4", "space_group": "C2/m", "share_of_atoms": 0.188, "formation_energy_eV_per_atom": -0.9, "structure_is_from": "Alexandria"}, {"formula": "Dy3PdGa5", "space_group": "P-62m", "share_of_atoms": 0.188, "formation_energy_eV_per_atom": -0.84, "structure_is_by_analogy": true}], "energy_above_that_mixture_meV_per_atom": -26}, "structure": {"cell": {"a": 4.407, "b": 10.066, "c": 6.561}, "sites": [["Dy", "4c", 0, 0.0895, 0.25], ["Pd", "4c", 0, 0.7996, 0.25], ["Ga", "8f", 0, 0.3731, 0.0545]], "relaxed_in": "r²SCAN", "before_relaxation": {"source": "a calculated one from the Materials Project", "space_group": "Cmcm", "cell": {"a": 4.409, "b": 10.091, "c": 6.551}, "sites": [["Dy", "4c", 0, 0.089, 0.25], ["Pd", "4c", 0, 0.7995, 0.25], ["Ga", "8f", 0, 0.3729, 0.0547]]}}, "notes_on_the_results": {"notes": ["The formation energy is relative to hcp Dy (taken without spin, though weak 5d moments would lower it by about 20 meV per atom), fcc Pd (ferromagnetic in r²SCAN, unlike the real metal; the moments lower it by about 10 meV per atom) and α-Ga.", "The relaxed crystal is itself among the listed phases, one from the Materials Project, and the Materials Project or the COD lists a sample in its space group.", "No lower state came from starting with parallel or opposed spins."]}, "run_times": {"relaxation_and_ground_state": ["The learned potential PET-OMat, first guess at the structure, which DFT may not use (8 atoms): 14 s on 4 vCPUs (Intel Xeon).", "Our DFT code, r²SCAN single point, 8 runs (8 atoms): from 10 s (72 k-points, spin-polarised) to 25 s (240 k-points, spin-polarised, light settings) on 4 vCPUs, summing to 2.1 min.", "Our DFT code, r²SCAN single point, 4 runs (16 atoms, spin-polarised, light settings): from 10 s (120 k-points) to 20 s (160 k-points) on 16 vCPUs (AMD EPYC), summing to 61 s.", "Our DFT code, r²SCAN relaxation, 2 runs (8 atoms): 11 s (300 k-points, 5 steps) and 11 s (600 k-points, 4 steps) on 16 vCPUs (AMD EPYC).", "Our DFT code, r²SCAN single point with band energies (8 atoms, 288 k-points, bands at 262 k-points): 11 s on 16 vCPUs (AMD EPYC).", "Together these used 34 vCPU-minutes."]}}